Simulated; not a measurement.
{"guest": "Ag", "face": "γ-TiAl(110)", "about": "Ag in place of Al, from the face inwards. That bears on whether it gathers at the face of a growing film of TiAl, or is buried in it. The face was cut from the crystal with a = 2.81, c = 4.06 Å, with Al outermost. Its indices are those of the usual four-atom cell, whose a is √2 times that one. In r²SCAN+rVV10 a thinner clean slab has a lower magnetic state, which isn't used.", "method": "Plane-wave PAW DFT in VASP 6.6.1, with its usual datasets at 450 eV. rev-vdW-DF2 made the structures, from the proposals of the learned potential PET-MAD. RPBE, BEEF-vdW and r²SCAN+rVV10 are single points on those, with all lengths scaled to each one's own lattice. The face is an ideal one, in a small cell with no other defect, and energies are electronic unless they say otherwise. The slab is Al30Ti24, 11.2 Å thick with its lowest 18 atoms held, in a cell of 0.68 nm² by 24.7 Å. Its k-mesh is 3×3 for structures and 4×4 shifted for energies, which are extrapolated from a Gaussian smearing of 0.2 eV, and have a dipole correction. The slab's runs have no spin, and each state was tested for a magnet from one start in rev-vdW-DF2. Against rev-vdW-DF2's, lengths are +1.2% in RPBE, +0.4% in BEEF-vdW, +0.0% in r²SCAN+rVV10. The guest is counted from solid Ag, and the atom that it replaces from solid Al, which needn't be in equilibrium with this compound.", "search": "One Al atom was replaced in each of 3 of its planes. At each site, PET-MAD relaxed 32 starts up to 1.5 Å off the site, and DFT the lowest one or two that stayed within 2.4 Å of it and left the other atoms on theirs. Any structure in which whole planes of the film had slid was set aside, even if lower, since these values are for the unfaulted film. The guest may be lower between the atoms, on top of the face, or where a neighbour has filled the site, none of which is sought here, and nor is any barrier.", "known_errors": ["Our check against measurements, mostly quoted ones, had only lone atoms in pure metals, with no halogen and only two on a lattice site. It added the interstitials' zero-point energies. For the deepest H's energy against the enthalpy of solution in the bulk, in 14 cases (H), rev-vdW-DF2 was off by a mean 0.11 eV (24% of their mean size), and by 21% in the changes between them, which met our mark. The first figure is 42% in RPBE, 52% in BEEF-vdW and 23% in r²SCAN+rVV10. For the face's state against the deepest, beside the enthalpy of segregation, in 15 cases (C, S, Si and H), rev-vdW-DF2 was off by a mean 0.29 eV (23% of their mean size), and by 56% in the changes between them, which missed our mark. The first figure is 25% in RPBE, 25% in BEEF-vdW and 30% in r²SCAN+rVV10. Those on a lattice site were off by 0.70 eV (50%) and 0.75 eV (79%), against measurements that we had marked beforehand as weak.", "In random samples, the differences between a case's states and tops moved by a mean 0.01 eV (1% of their mean size) and at most 0.10 eV, in 174 cases, with two more k-points each way in rev-vdW-DF2. Lone atoms' formation energies then moved by a mean 0.01 eV (1% of their mean size) and at most 0.14 eV, in 171 cases. The Bader charges' grid wasn't tested.", "Our DFT code, a second code with its own datasets, differed on the energies between states and tops by a mean 0.02 eV (1% of their mean size) and at most 0.14 eV, in 122 cases, and in r²SCAN+rVV10 by a mean 0.02 eV (1% of their mean size) and at most 0.15 eV, in 122 cases. It didn't repeat the formation energies.", "On lattice sites, a larger slab moved those differences in rev-vdW-DF2 by a mean 0.11 eV (13% of their mean size) and at most 0.53 eV, in 18 cases, and the formation energies by a mean 0.09 eV (5% of their mean size) and at most 0.59 eV, in 20 cases.", "Between the atoms, a larger slab moved those differences in rev-vdW-DF2 by a mean 0.08 eV (4% of their mean size) and at most 0.37 eV, in 9 cases, and the formation energies by a mean 0.05 eV (4% of their mean size) and at most 0.20 eV, in 9 cases.", "With three times the starts, on the same potential, 1 of 119 states and 1 of 15 tops were new or over 0.05 eV lower."], "sites": [{"site_under_the_outermost_atoms_Å": 0.0, "the_guest_lies": "in the site", "formation_energy_eV": {"rev-vdW-DF2": 0.41, "RPBE": 0.28, "BEEF-vdW": 0.36, "r²SCAN+rVV10": 0.57, "range": "0.29 eV, 72% of their mean size", "signs": "agree"}, "energy_over_that_at_5.5_Å_eV": {"rev-vdW-DF2": -0.46, "RPBE": -0.68, "BEEF-vdW": -0.75, "r²SCAN+rVV10": -0.52, "range": "0.29 eV, 48% of their mean size", "signs": "agree"}, "in_rev-vdW-DF2": {"move_off_the_site_Å": 0.11, "height_over_the_clean_face's_outermost_atoms_Å": 0.11, "nearest_neighbours_Å": {"Al": [2.81, 2.81, 2.86], "Ti": [2.88, 2.88, 2.88, 2.89]}, "bader_charge_e": -0.83, "largest_move_of_a_film_atom_Å": 0.04, "it_and_its_neighbours_Å": "Ag 0.00 0.00 0.11; Al 0.92 -2.65 0.00; Al -0.92 2.65 0.00; Al 0.00 0.00 -2.75; Ti -1.47 -2.01 -1.32; Ti 1.47 2.01 -1.32; Ti 2.41 -0.67 -1.32; Ti -2.42 0.67 -1.32"}}, {"site_under_the_outermost_atoms_Å": 2.7, "the_guest_lies": "in the site", "formation_energy_eV": {"rev-vdW-DF2": 0.8, "RPBE": 0.88, "BEEF-vdW": 1.03, "r²SCAN+rVV10": 1.0, "range": "0.23 eV, 25% of their mean size", "signs": "agree"}, "energy_over_that_at_5.5_Å_eV": {"rev-vdW-DF2": -0.07, "RPBE": -0.08, "BEEF-vdW": -0.08, "r²SCAN+rVV10": -0.09, "range": "0.02 eV, of values near zero", "signs": "agree"}, "in_rev-vdW-DF2": {"move_off_the_site_Å": 0.03, "height_over_the_clean_face's_outermost_atoms_Å": -2.77, "nearest_neighbours_Å": {"Al": [2.75, 2.75, 2.78, 2.78], "Ti": [2.87, 2.87, 2.88, 2.88, 2.91, 2.91, 2.91, 2.92]}, "bader_charge_e": -1.52, "largest_move_of_a_film_atom_Å": 0.06, "it_and_its_neighbours_Å": "Ag 0.00 0.00 -2.77; Al 0.00 0.00 -0.02; Al 0.00 0.00 -5.52; Al 0.91 -2.63 -2.73; Al -0.91 2.63 -2.73; Ti -1.49 -2.02 -4.17; Ti 1.49 2.02 -4.17; Ti -2.43 0.66 -4.17; Ti 2.43 -0.66 -4.17; Ti -1.49 -2.01 -1.28; Ti 1.49 2.01 -1.28; Ti 2.42 -0.65 -1.29; Ti -2.42 0.66 -1.29"}}, {"site_under_the_outermost_atoms_Å": 5.5, "the_guest_lies": "in the site", "formation_energy_eV": {"rev-vdW-DF2": 0.87, "RPBE": 0.96, "BEEF-vdW": 1.11, "r²SCAN+rVV10": 1.09, "range": "0.24 eV, 24% of their mean size", "signs": "agree"}, "in_rev-vdW-DF2": {"move_off_the_site_Å": 0.0, "height_over_the_clean_face's_outermost_atoms_Å": -5.54, "nearest_neighbours_Å": {"Al": [2.78, 2.79, 2.79, 2.81], "Ti": [2.87, 2.87, 2.87, 2.87, 2.88, 2.88, 2.89, 2.89]}, "bader_charge_e": -1.51, "largest_move_of_a_film_atom_Å": 0.06, "it_and_its_neighbours_Å": "Ag 0.00 0.00 -5.54; Al -0.91 2.63 -5.54; Al 0.91 -2.63 -5.54; Al 0.00 0.00 -2.75; Al 0.00 0.00 -8.35; Ti 1.49 2.02 -6.94; Ti -1.49 -2.02 -6.94; Ti -1.49 -2.02 -4.14; Ti 1.49 2.02 -4.14; Ti -2.43 0.66 -6.94; Ti 2.43 -0.66 -6.94; Ti 2.43 -0.66 -4.14; Ti -2.43 0.66 -4.14"}}], "run_times": ["rev-vdW-DF2 single points on a crystal at several volumes in VASP, 3 runs (1 to 2 atoms): 267 to 364 s each on 16 vCPUs (AMD EPYC, Intel Xeon).", "RPBE single points on a crystal at several volumes in VASP, 3 runs (1 to 2 atoms): 19 to 44 s each on 16 vCPUs (AMD EPYC).", "BEEF-vdW single points on a crystal at several volumes in VASP, 3 runs (1 to 2 atoms): 256 to 414 s each on 16 vCPUs (AMD EPYC, Intel Xeon).", "r²SCAN+rVV10 single points on a crystal at several volumes in VASP, 3 runs (1 to 2 atoms): 100 to 143 s each on 16 vCPUs (AMD EPYC).", "a search with the learned potential PET-MAD, 4 runs (54 atoms): 29 to 56 s each on 16 vCPUs (AMD EPYC, Intel Xeon).", "rev-vdW-DF2 relaxation of a slab in VASP, with the learned potential PET-MAD choosing the steps, 5 runs (54 atoms): 562 to 1,179 s each on 16 vCPUs (AMD EPYC, Intel Xeon).", "rev-vdW-DF2 single point on a slab in VASP, with Bader's charges by critic2, 4 runs (54 atoms): 404 to 680 s each on 16 vCPUs (AMD EPYC, Intel Xeon).", "RPBE, BEEF-vdW and r²SCAN+rVV10 single points on a slab in VASP, 4 runs (54 atoms): 1,588 to 3,649 s each on 16 vCPUs (AMD EPYC).", "rev-vdW-DF2 test for spin in VASP, 4 runs (54 atoms): 1,380 to 1,603 s each on 16 vCPUs (AMD EPYC, Intel Xeon)."]}